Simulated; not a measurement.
{"formula": "Ru2GeSb", "space_group": "Pmc2_1", "property": "orbital make-up of the electronic states", "method": {"name": "r²SCAN, with Löwdin's projections of the states", "program": "our DFT code", "known_error": "In our tests on 61 crystals, our DFT code and VASP agreed within 0.05 eV on a centre and 1 point on a share nine times in ten, but another choice of orbitals often changes a share by 10 to 60% of itself, and typically moves a centre by 0.1 eV, or by 0.3 for an early metal's d and 0.7 for a metal's p."}, "notes": ["Our DFT code projects the states on free atoms' orbitals, made orthogonal by Löwdin's method, and our own script averages over energy, so counts and shares are approximate.", "A shell's centre is the mean energy of the middle 80% of its filled states, over all its element's atoms, and its marks are the means around their 10% and 90% points. Its count includes its share of the bonds, so a formally empty shell has one too.", "Energies are from the Fermi level, and states are counted down to −12 eV, or −17 for Ge 4s, Ge 4p, Sb 5s and Sb 5p. A shell may have gaps between its marks, so its centre is a mean and needn't be a level. Weight in a distant band can pull a mark far out, and the centre too.", "Densities of states are of both spins, and are converged to about 5%, except beside narrow peaks and in dips. Those at the Fermi level are averaged over about 0.1 eV, so beside a steep edge they take in its tail.", "The rest of the states lies in shells that aren't named, such as most elements' outer s, or in no orbital, as between the atoms. Most metals' empty p shells aren't projected on, so their neighbours' counts and shares take in part of that weight.", "These states are calculated without spin–orbit coupling, which would split Sb 5p."], "structure": {"cell": {"a": 3.206, "b": 6.796, "c": 6.095}, "sites": [["Ru", "2a", 0, 0.0682, 0], ["Ru", "2b", 0.5, 0.4664, 0.0139], ["Ge", "2a", 0, 0.324, 0.7252], ["Sb", "2b", 0.5, 0.1889, 0.3207]], "relaxed_in": "r²SCAN", "starting_structure": "a calculated one from the Open Quantum Materials Database"}, "values": {"filled_shells": {"Ru 4d": {"electrons_per_atom": 7.5, "centre_eV": -2.34, "lower_mark_eV": -5.1, "upper_mark_eV": -0.6}, "Ge 4s": {"electrons_per_atom": 1.4, "centre_eV": -8.92, "lower_mark_eV": -10.7, "upper_mark_eV": -4.8}, "Ge 4p": {"electrons_per_atom": 2.6, "centre_eV": -3.63, "lower_mark_eV": -6.9, "upper_mark_eV": -1.3}, "Sb 5s": {"electrons_per_atom": 1.5, "centre_eV": -10.28, "lower_mark_eV": -12.0, "upper_mark_eV": -5.9}, "Sb 5p": {"electrons_per_atom": 3.1, "centre_eV": -4.2, "lower_mark_eV": -7.2, "upper_mark_eV": -1.6}}, "states_at_the_fermi_level_per_eV_per_atom": 0.29, "mean_states_per_eV_per_atom_in_ranges_from_the_fermi_level": {"−1.5 to 0 eV": 0.89, "−0.3 to 0 eV": 0.38, "0 to 0.3 eV": 0.3, "0 to 1.5 eV": 0.41}, "shares_at_the_fermi_level_percent": {"Ru 4d": 74, "Sb 5p": 12, "Ge 4p": 8, "Sb 5s": 2, "Ge 4s": 1, "the rest": 3}, "states_at_the_fermi_level_per_eV_per_atom_of_its_element": {"Ru 4d": 0.43, "Ge 4s": 0.017, "Ge 4p": 0.093, "Sb 5s": 0.019, "Sb 5p": 0.13}}, "ground_state": {"method": "r²SCAN", "program": "our DFT code", "energy_above_hull_meV_per_atom": 86, "magnetic_order": "none"}, "notes_on_the_results": {"notes": ["Within 1.5 eV of the Fermi level the density of states, per eV and atom and averaged over about 0.1 eV, is highest (1.54) at −0.65 eV. It stays above half of that from −1.28 to −0.38 eV. Within 1.5 eV of the Fermi level it is lowest (0.29) at the Fermi level."]}, "run_times": {"this_property": ["Our DFT code, r²SCAN single point with density of states (8 atoms, 396 k-points, 2,200-point k-mesh for the density of states): 31 s on 16 vCPUs (AMD EPYC)."]}}